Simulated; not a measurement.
{"formula": "Ca3Y3AgTe8", "space_group": "R-3m", "property": "relaxed structure and formation energy", "method": {"name": "r²SCAN+rVV10", "program": "dft"}, "notes": ["A learned potential took the relaxation's first steps, and DFT finished it. No distortion of lower symmetry was looked for, except any that an order of spins or orbitals brings, so the crystal may be unstable against one.", "The values with spin–orbit coupling rest on a further run, with no atom moved. All the others leave it out.", "The hull is built from a list of measured and predicted phases of these elements, in the same method. Most of those were relaxed by a learned potential and then loosely by DFT, which in a few left the potential's cell as it was.", "In our tests the cohesive energies of 22 transition metals missed by 0.4 eV per atom on average, and a compound carries its elements' errors in proportion.", "A label such as Te1 counts that element's sites, in the structure's order.", "The formation energy is relative to fcc Ag, fcc Ca, hcp Y (ferromagnetic in r²SCAN+rVV10, unlike the real metal; the moments lower that metal by about 40 meV per Y atom) and trigonal Te.", "Our list of phases has no other structure of this formula, so none was compared.", "r²SCAN+rVV10 puts Cu's and Ag's filled d levels too high, so such a compound's gap is typically 0.6 to 1.1 eV too narrow, and can close."], "caution": "Some of these results are doubtful; see the notes after them.", "structure": {"cell": {"a": 8.76, "c": 21.664}, "sites": [["Ag", "3a", 0, 0, 0], ["Ca", "9d", 0.5, 0, 0.5], ["Y", "9e", 0.5, 0, 0], ["Te", "6c", 0, 0, 0.2517], ["Te", "18h", 0.164, 0.836, 0.5858]], "relaxed_in": "r²SCAN+rVV10", "before_relaxation": {"source": "a calculated one from the Alexandria database", "space_group": "R-3m", "cell": {"a": 8.817, "c": 21.854}, "sites": [["Ag", "3a", 0, 0, 0], ["Ca", "9d", 0.5, 0, 0.5], ["Y", "9e", 0.5, 0, 0], ["Te", "6c", 0, 0, 0.2519], ["Te", "18h", 0.1644, 0.8356, 0.5864]]}}, "values": {"formation_energy_eV_per_atom": -1.523, "energy_above_hull_meV_per_atom": 98, "cohesive_energy_eV_per_atom": 4.38, "band_gap_eV": 0.07, "gap_is_direct": false, "least_direct_gap_eV": 0.21, "density_g_per_cm3": 5.24, "volume_Å3_per_atom": 31.99, "magnetic_order": "none", "formation_energy_with_spin_orbit_eV_per_atom": -1.515, "band_gap_with_spin_orbit_eV": 0.07, "least_direct_gap_with_spin_orbit_eV": 0.22, "dimensions_of_bonding": 3, "is_polar": false, "nearest_neighbours_Å": {"Y–Te": 3.06, "Ag–Te": 3.11, "Ca–Te": 3.13}, "neighbours": {"Ag": "6 Te at 3.11 Å [AgTe₆ octahedron]", "Ca": "6 Te (2 at 3.13 and 4 at 3.16 Å) [CaTe₆ octahedron]", "Y": "6 Te (4 at 3.06 and 2 at 3.09 Å) [YTe₆ octahedron]", "Te1": "3 Y at 3.09 Å and 3 Ca at 3.13 Å", "Te2": "2 Y at 3.06 Å, 1 Ag at 3.11 Å and 2 Ca at 3.16 Å"}, "lowest_mixture_of_other_formulas": [{"formula": "Y2Te3", "space_group": "Fddd", "share_of_atoms": 0.5, "formation_energy_eV_per_atom": -1.685, "structure_is_from": "the Materials Project"}, {"formula": "CaTe", "space_group": "Fm-3m", "share_of_atoms": 0.4, "formation_energy_eV_per_atom": -1.927, "structure_is_from": "the Materials Project"}, {"formula": "Ag2Te", "space_group": "P2_1/c", "share_of_atoms": 0.1, "formation_energy_eV_per_atom": -0.081, "structure_is_from": "the Materials Project"}], "energy_above_that_mixture_meV_per_atom": 98}, "notes_on_the_results": {"notes": ["With a gap as narrow as this crystal's, r²SCAN+rVV10 can put the wrong valley lowest, as it does in Ge.", "Through its 6 Te, Ag shares edges with 6 Ca and 6 Y. Through its 6 Te, Ca shares edges with 2 Ag, 4 Ca and 4 Y, and corners with 6 Y. Through its 6 Te, Y shares edges with 2 Ag, 4 Ca and 4 Y, and corners with 6 Ca.", "No lower state came from starting with parallel spins.", "The band gap is indirect, from the zone-boundary point k = (0, 0.5, 1) to Γ. The least direct gap lies at the zone-boundary point k = (0, 0.5, 1). Here k is in the reciprocal axes of the conventional cell.", "Spin–orbit coupling changes the gap by at most a third, and on average narrows the direct gaps by under a third of the least one, so the bands are taken not to be inverted by it."], "on_the_method": {"known_error": "On compounds with a large volume per atom in our tests, it missed measured formation enthalpies by 0.06 eV per atom and volumes by 1.7% on average. Its competing phases and elements may have used any of our builds. Put on one zero, their energies agreed within 0.13 meV per atom in nine of ten, but about one magnetic run in fifty ended in another state."}}, "run_times": {"relaxation_and_ground_state": ["The learned potential PET-MAD, first guess at the structure, which DFT may not use (15 atoms): 14 s on 4 vCPUs (AMD EPYC).", "r²SCAN+rVV10 single point, 3 runs (15 atoms): from 12 s (4×4×4 k-mesh, light settings) to 22 s (3×3×3 k-mesh, spin-polarised) on 4 vCPUs (AMD EPYC), summing to 53 s.", "r²SCAN+rVV10 single point, 4 runs (15 atoms): from 10 s (4×4×4 k-mesh, spin-polarised, light settings) to 13 s (6×6×6 k-mesh) on 16 vCPUs (AMD EPYC), summing to 45 s.", "r²SCAN+rVV10 relaxation (15 atoms, 50 k-points, 6 steps): 14 s on 16 vCPUs (AMD EPYC).", "r²SCAN+rVV10 single point with band energies, 2 runs (15 atoms, 98 k-points): 13 s (bands at 10 k-points) and 15 s (bands at 60 k-points) on 16 vCPUs (AMD EPYC).", "r²SCAN+rVV10+SOC single point with band energies, 2 runs (15 atoms, 4×4×4 k-mesh): 21 s (with a search for the band edges over many further k-points) and 27 s (bands at 10 k-points) on 16 vCPUs (AMD EPYC).", "Together these used 40 vCPU-minutes."]}}